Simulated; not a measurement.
{"formula": "K2SrPbBr6", "space_group": "P2_1/c", "property": "orbital make-up of the electronic states", "method": {"name": "r²SCAN+rVV10, with Löwdin's projections of the states", "program": "our DFT code", "known_error": "In our tests on 61 crystals, our DFT code and VASP agreed within 0.05 eV on a centre and 1 point on a share nine times in ten, but another choice of orbitals often changes a share by 10 to 60% of itself, and typically moves a centre by 0.1 eV, or by 0.3 for an early metal's d and 0.7 for a metal's p."}, "notes": ["Our DFT code projects the states on free atoms' orbitals, made orthogonal by Löwdin's method, and our own script averages over energy, so counts and shares are approximate.", "A shell's centre is the mean energy of the middle 80% of its filled states, over all its element's atoms, and its marks are the means around their 10% and 90% points. Its count includes its share of the bonds, so a formally empty shell has one too.", "Energies are from the valence-band top, and states are counted down to −17 eV. A shell may have gaps between its marks, so its centre is a mean and needn't be a level. Weight in a distant band can pull a mark far out, and the centre too.", "The shares of the highest filled and the lowest empty state are means over any states that are degenerate with them. Those within 0.3 eV can differ, since a flatter band nearby can outweigh that state.", "The rest of the states lies in shells that aren't named, such as most elements' outer s, or in no orbital, as between the atoms. Most metals' empty p shells aren't projected on, so their neighbours' counts and shares take in part of that weight.", "The empty d shell of Sr is projected on for the shares, and not for the counts.", "The d shell of Sr is wide enough to take in part of the neighbours' states, so its weight in the filled states can be too high.", "These states are calculated without spin–orbit coupling, which would split Br 4p and Pb 6p.", "The remaining notes are on the crystal's structure and ground state.", "Without spin–orbit coupling, the gap in r²SCAN+rVV10 of a halide of Tl or Pb is typically about 10% too narrow.", "With spin–orbit coupling a gap in r²SCAN+rVV10 is usually too narrow, so it needn't be nearer the real one than the gap without."], "structure": {"cell": {"a": 7.558, "b": 8.338, "c": 13.411, "beta": 123.63}, "sites": [["K", "4e", 0.2905, 0.0962, 0.7516], ["Sr", "2a", 0, 0, 0], ["Pb", "2d", 0.5, 0, 0.5], ["Br", "4e", 0.1106, 0.0495, 0.2514], ["Br", "4e", 0.2425, 0.6871, 0.0686], ["Br", "4e", 0.3934, 0.1867, 0.0673]], "relaxed_in": "r²SCAN+rVV10", "starting_structure": "a calculated one from the Alexandria database"}, "values": {"filled_shells": {"K 3p": {"electrons_per_atom": 6.0, "centre_eV": -12.08, "lower_mark_eV": -12.1, "upper_mark_eV": -12.0}, "Pb 6s": {"electrons_per_atom": 2.0, "centre_eV": -6.07, "lower_mark_eV": -7.3, "upper_mark_eV": -0.2}, "Pb 6p": {"electrons_per_atom": 1.4, "centre_eV": null, "lower_mark_eV": null, "upper_mark_eV": -1.9}, "Br 4p": {"electrons_per_atom": 5.7, "centre_eV": -1.28, "lower_mark_eV": -2.3, "upper_mark_eV": -0.6}}, "shares_within_0.3_eV_of_the_valence_band_top_percent": {"Br 4p": 80, "Pb 6s": 16, "Sr 4d": 2, "the rest": 2}, "shares_within_0.3_eV_of_the_conduction_band_bottom_percent": {"Pb 6p": 61, "Br 4p": 11, "Sr 4d": 9, "the rest": 18}, "shares_of_the_highest_filled_state_percent": {"Br 4p": 81, "Pb 6s": 18, "the rest": 1}, "shares_of_the_lowest_empty_state_percent": {"Pb 6p": 58, "Sr 4d": 11, "Br 4p": 9, "the rest": 22}}, "ground_state": {"method": "r²SCAN+rVV10", "program": "our DFT code", "energy_above_hull_meV_per_atom": 29, "magnetic_order": "none"}, "notes_on_the_results": {"notes": ["Part of Pb 6p lies far down, among the s bands, which pull its lower mark down to −13.5 eV, and can pull its centre too, which comes out at −3.61 eV, so neither is given as a value.", "The highest energy at which K 3p holds most of the states is −11.98 eV, and the next band begins 5.10 eV above that."]}, "run_times": {"this_property": ["Our DFT code, r²SCAN+rVV10 single point with density of states, 2 runs (20 atoms, 36 k-points, 280-point k-mesh for the density of states): 35 s to 1.9 min each on 16 vCPUs.", "Of these, the runs added for the analysis of the shells (methods run: r²SCAN+rVV10) used 9.3 vCPU-minutes.", "Of these, the runs added for the analysis of the band edges (methods run: r²SCAN+rVV10) used 31 vCPU-minutes.", "A calculation may also rest on runs that weren't added for it."]}}